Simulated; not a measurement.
{"material": "amorphous Si₄₇B₃₄P₁₉ oxide", "nominal_atomic_percent": {"B": 11.62, "O": 65.81, "P": 6.5, "Si": 16.07}, "how_its_cells_were_made": "The learned potential PET-MAD-S 1.6 cooled 6 melts of about 100 atoms (starting temperature 4000 to 4500 K) at 110 to 120 K/ps, with its pressure corrected to DFT's, to 45% of their starting temperature, and then to 300 K in a few ps. VASP, in r²SCAN+rVV10 without spin, then relaxed each glass's atoms and volume at 0 K. Springs kept the hot anions from pairing. So fast a quench leaves more disorder than a real glass has, and the composition may really crystallise or unmix.", "cells": 6, "density": {"method": "The volume that VASP's r²SCAN+rVV10 gave after the learned potential's quench.", "known_error": "It was 4% from the measured density (root mean square) in 45 oxide glasses and dense films.", "g_per_cm3": 2.16}, "thermal_conductivity": {"method": "Calculated by the harmonic theory of Allen and Feldman, in r²SCAN+rVV10 without spin, by our plane-wave PAW DFT code. That relaxed each cell's atoms again at its volume, to 0.003 eV/Å, and found its force constants by perturbation theory, at 500 eV and Γ. They were interpolated to 4×4×4 wavevectors, with the long-ranged forces of the Born charges. A mode's diffusivity sums its couplings to the others by the heat flux, and we gave that sum's delta function a Gaussian's standard deviation of 1.6 to 1.7 meV, which is four spacings of the lower half of the modes. The modes have Bose–Einstein statistics, and the structure is frozen at every temperature. Anharmonicity, the long free paths of sound waves, any electrons' heat and a film's interfaces are left out.", "known_error": "It usually reads low, and it failed its check on films. For about 55 bulk oxide glasses at room temperature, it gave a median 0.8 of the measured value, and 0.65 to 1.1 for eight in ten. About a quarter of those were measured as diffusivities, which we multiplied by our own heat capacities. For 19 oxide and nitride films the median was 0.8 too, but that range was 0.5 to 1.6, and it predicted the changes between one laboratory's films no better than assuming none. In–Zn and In–Ga–Zn oxides read 0.45 to 0.75, and no oxide of Hf or Zr could be checked. Other temperatures are nearly unchecked, and the cold values can be much lower still, as Si₃N₄'s was at 100 K.", "numerical_tests": "In tests on three to fourteen oxide cells each, other k-points, a higher cutoff or HSE06 moved the value at 300 K by under 2%. Twice the atoms moved Al₂O₃'s by 2%, and SiO₂'s by −1 ± 8%. VASP's force constants, with our own sum, agreed within 3% in two cells.", "at_300_k_w_per_m_k": 0.732, "its_standard_error_over_the_cells": 0.02, "by_cell_at_300_k_w_per_m_k": {"1": 0.644, "2": 0.76, "3": 0.714, "4": 0.714, "5": 0.825, "6": 0.732}, "thermal_diffusivity_at_300_k_mm2_per_s": 0.441, "by_temperature_w_per_m_k": {"100 K": 0.37, "150 K": 0.504, "200 K": 0.601, "250 K": 0.674, "300 K": 0.732, "400 K": 0.814, "500 K": 0.869, "600 K": 0.907}}, "minimum_thermal_conductivity": {"method": "Cahill and Pohl's formula, for comparison, with the speeds of sound from Voigt's averages of VASP's r²SCAN+rVV10 elastic constants. For those a learned potential proposed how the ions follow a strain.", "known_error": "For about 75 oxides and nitrides, the value at 300 K was a median 1.0 times the measured one, and 0.7 to 1.6 for eight in ten. Such cells' Young's moduli average about a fifth under the measured ones, so the speeds are probably a tenth low.", "longitudinal_and_transverse_speeds_km_per_s": [5.07, 2.91], "at_300_k_w_per_m_k": 0.93, "at_high_temperature_w_per_m_k": 1.0}, "thermodynamics": {"method": "Our harmonic sums over the same r²SCAN+rVV10 modes of our DFT code, at constant volume.", "known_error": "They weren't checked against measurements. They leave out anharmonicity, expansion, the glass transition and the configurational entropy.", "heat_capacity_j_per_g_k": {"100 K": 0.286, "150 K": 0.434, "200 K": 0.562, "250 K": 0.673, "300 K": 0.768, "400 K": 0.918, "500 K": 1.03, "600 K": 1.1}, "vibrational_entropy_at_300_k_j_per_k_and_mole_of_atoms": 14.1, "zero_point_energy_mev_per_atom": 113.0}, "vibrations": {"method": "Our sums over the same harmonic r²SCAN+rVV10 modes and Allen–Feldman diffusivities of our DFT code, with the cells pooled. A participation ratio is 1 where all atoms share a mode's energy equally.", "known_error": "They weren't checked against measurements. In four cells of various glasses, VASP's wavenumbers agreed within about 5 cm⁻¹ (root mean square). So small a cell describes the lowest band poorly, and overstates a localised mode's participation ratio.", "columns": ["per cent of the modes", "their mean diffusivity in mm²/s", "per cent of the conductivity at 300 K", "their mean participation ratio at Γ", "per cent of the infrared intensity at Γ, by the Born charges of every cell"], "by_wavenumber_per_cm": {"0 to 100": [7.7, 0.718, 22.1, 0.42, 0.1], "100 to 200": [10.7, 0.606, 25.0, 0.44, 0.2], "200 to 300": [9.8, 0.505, 17.7, 0.42, 0.4], "300 to 400": [10.8, 0.398, 13.7, 0.44, 2.4], "400 to 500": [10.5, 0.307, 9.0, 0.43, 6.6], "500 to 600": [6.5, 0.235, 3.6, 0.35, 4.1], "600 to 700": [7.2, 0.238, 3.2, 0.25, 3.9], "700 to 800": [5.4, 0.305, 2.5, 0.3, 2.9], "800 to 900": [4.3, 0.146, 0.8, 0.2, 4.0], "900 to 1000": [4.8, 0.114, 0.5, 0.16, 9.3], "1000 to 1100": [5.9, 0.182, 0.7, 0.18, 20.9], "1100 to 1200": [5.7, 0.22, 0.6, 0.18, 15.4], "1200 to 1300": [3.0, 0.147, 0.2, 0.12, 6.1], "1300 to 1400": [4.5, 0.202, 0.2, 0.11, 14.8], "1400 to 1500": [2.6, 0.265, 0.1, 0.09, 7.6], "1500 to 1600": [0.6, 0.145, 0.0, 0.05, 1.3]}}, "dielectric_response": {"method": "Perturbation theory in r²SCAN+rVV10 by our DFT code, on a shifted 2×2×2 mesh, with the ions' part from the harmonic modes at Γ. One soft mode can dominate that part in a cell, so these are medians over every cell.", "known_error": "These weren't themselves checked against measurements. In 356 oxide cells both constants were a median 2% above those of a method in VASP, whose static constant erred by about 25% against measured oxides. That one was 1.6 to 1.8 times too high for five of nine films with much La or Zr, and only 0.4 to 0.6 of the four highest measured constants, those of Nb₂O₅, SrTa₂O₆, LaLuO₃ and a bismuth borate.", "electronic_dielectric_constant": 2.16, "static_dielectric_constant": 3.93, "mean_born_charges_e": {"B": 2.36, "O": -1.55, "P": 3.36, "Si": 3.29}}, "run_times": ["r²SCAN+rVV10 relaxation, perturbation theory with a field and Allen–Feldman sums in our DFT code, 6 runs (99 to 100 atoms): 353 to 498 s each on 16 vCPUs (AMD EPYC)."]}